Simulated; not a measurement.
{"property": "capture of carriers at a defect's level", "host": "rock-salt MgO", "formula": "MgO", "space_group": "Fm-3m", "defect": "Hg on a site of Mg", "symbol": "Hg_Mg", "level": "(-1/-2)", "series": ["Capture at the levels of Hg_Mg in rock-salt MgO", "Capture at the (-1/-2) level of Hg_Mg in rock-salt MgO, alone and with a neighbouring defect", "Capture at the (-1/-2) level of defects on a site of Mg in rock-salt MgO", "Capture at the (-1/-2) level of Hg on a cation's site, in several hosts"], "method": "Every value is calculated by DFT, and not measured, in our plane-wave PAW DFT code. Each is under its method's name: the screened hybrid HSE06; DD-r²SCAN, which is r²SCAN with a share of 1/ε∞ = 0.333 of unscreened exact exchange; the middle-range hybrid HISS; or plain r²SCAN, whose gap is too narrow. The cell has 160 sites, on r²SCAN's lattice, with one mean-value k-point and smooth cutoffs centred on 510 eV (HSE06 and HISS) and 540 eV (DD-r²SCAN and r²SCAN). Each charge's start came from a search of many sites, shapes and spins in r²SCAN and HSE06. HSE06 relaxed those starts. To find two states that a downhill path joins, one charge's structure is then given the other charge and relaxed. Each method relaxed both states at those spins, and followed each along the line through the minima, with closed shells kept unpolarised. Lower electronic states were searched for at both minima's structures, and not at the other points. The points take a looser SCF tolerance than the default, which moved a test's energy by under 0.2 meV. Where the carrier leaves its orbital on the defect, the difference of the two curves is extended as a straight line. Levels have Kumagai and Oba's correction (Phys. Rev. B 89, 195205), and count from that method's own band edges. The ions beyond the cell are added, as a second vibration that a point charge displaces, to the relaxation energies, Huang–Rhys factors, light, barriers and cross-sections. Cross-sections follow Alkauskas, Yan and Van de Walle (Phys. Rev. B 90, 075202), on each method's anharmonic curves. All take HSE06's electron–phonon coupling with the bands within 26 meV of the edge, uncorrected for the cell's charge, and a point charge's Sommerfeld factor at HSE06's harmonic mean mass. That analysis is by our own code. There is no spin–orbit coupling, dispersion term, vibrational entropy or narrowing of the gap by vibrations.", "lab_check": {"result": "This kind missed most of the marks that were set before it was compared with measurements. Only its levels passed. The figures are HSE06's, mostly for Si, Ge and GaN, and no gate oxide or silicon nitride was checked.", "levels": "Passed in HSE06 and DD-r²SCAN, and missed in the other two. 55 of 57 were found, and missed by 0.13 eV on average (10% of the gap), and by up to 0.67. DD-r²SCAN's missed by 0.13, HISS's by 0.18 and r²SCAN's by 0.28. Differences within a host missed by 0.14 eV, which is 90% of their mean size, though those over 0.2 eV had the right sign in 93% of pairs. The only three in oxides (Ga₂O₃ and ZnO) were all about 0.4 eV too shallow (34 to 71% of their depth). HSE06's gaps of GaN and AlN are 8% too narrow, and the other hybrids' 5 to 16% too wide. Oxides' gaps may be further off.", "relaxation_energies": "Missed. 20 were too large by 0.17 eV on average (53% of the measured mean), as an offset and not a factor, and the other hybrids' were larger still. In GaN about 0.07 eV of that comes from how the measured ones are defined. Changes within a host were good to 28%, and those over 0.1 eV had the right sign in 96% of pairs. Ten phonon energies were 37% too low, largely as they leave out the ions beyond the cell.", "light": "Missed. All 16 energies were too low, by 0.45 eV on average (17%; DD-r²SCAN's missed by 12% and HISS's by 11%) and by up to 1.3 in ZnO, though changes over 0.2 eV within a host all had the right sign. Ten widths in GaN were within 11% on average, but their order was unreliable.", "cross_sections": "Missed badly. 30 of 44 got a value. The 16 that release under three times their relaxation energy were off by a median factor of 10, and by up to 10⁵. The other 14 were off by a median factor of about 6,000, and by up to 10¹⁰ or more, nearly all too low, as were all 7 at attractive centres.", "barriers": "Missed. The cross-sections' own had a value for only 11, which missed by 0.02 eV on average, or as much as their size. Of the 16 classical barriers on the curves, 8 were under 0.1 eV, and the rest were 0.12 to 2.3 eV. So a high barrier or a small cross-section here doesn't show that the real capture is slow."}, "known_error": "A random sample, of 69 levels of 25 defects, was repeated in HSE06 in a cell about twice as large, at one k-point. In gaps over 2 eV the levels moved by 0.3% of the gap on average, the relaxation energies by 1.5% of their mean and the barriers by 5% of theirs. In narrower gaps those were 1.3%, 7% and 27%, the last mostly in a few cases. Cross-sections typically moved under twofold, but at worst by over 10⁵ (in Ge). By the later, fuller set of those repeats, about one in nine distances between the minima, and one in seven Huang–Rhys factors, moved by 10% or more. Searching 26 crossings in all coordinates changed their barriers by about 20% of their mean, and lowered 5 by over 0.1 eV. In a small cell, VASP's HSE06 repeated 172 sums of the two relaxation energies to 0.3% of their mean in the wider gaps, and to 0.5% in the narrower. In one more it ended in another electronic state, and was 55% higher. A barrier that rests on an extended curve is rough. Searching 47 defects again, with three times the random moves, found a state that was over 0.1 eV lower at 5 of their 154 stable charges (3%), all in oxides.", "definitions": "Q is the mass-weighted distance along the straight line from the higher charge's minimum (x = 0) to the lower's (x = 1). A charge's relaxation energy is its energy at the other's structure above its own minimum. Its phonon energy is from the cell's curvature along Q about that minimum, and its Huang–Rhys factor counts the phonons in its relaxation. A barrier on the curves is the least classical energy at which the two states meet, with the carrier at its band's edge. Tunnelling or a crossing off the line can make a real activation energy far lower, and a repulsive centre's field adds to it. Marcus's is (released − λ)²/4λ, for the mean relaxation energy λ, where the two are within twofold. A capture is inverted if it releases more than the final charge's relaxation energy. Light's energies are vertical ones, between the level and that band's edge. They're given where they lie in the gap and both charges keep the carrier on the defect, and don't show that it glows. A width is at half height, for a Gaussian. It takes one vibration along the line for all those in the cell, and so is narrower than they would give wherever soft and stiff ones both take part. A cross-section is for direct capture by many phonons alone, into one final structure, and is the coefficient over √(3kT/m), with the density-of-states mass. It leaves out capture through excited or hydrogen-like states, other vibrations, Auger capture and light, so a real one can be far larger. The carrier is taken to be in its band, though many oxides trap holes by themselves. A host's atom between the sites, with an empty site beside it, has sometimes just swung aside by about 1 Å, with its bonds whole. A small v is a vacancy.", "band_gap_eV": {"HSE06": 6.54, "DD-r²SCAN": 8.62, "HISS": 7.81, "r²SCAN": 5.69}, "level_above_valence_band_eV": {"HSE06": 5.86, "DD-r²SCAN": 7.09, "HISS": 6.65, "r²SCAN": 5.06}, "distance_between_the_minima_u½Å": {"HSE06": 1.22, "DD-r²SCAN": 1.26, "HISS": 1.27, "r²SCAN": 1.19}, "longest_move_of_an_atom_Å": {"HSE06": 0.09, "DD-r²SCAN": 0.09, "HISS": 0.09, "r²SCAN": 0.08}, "part_of_each_relaxation_energy_from_ions_beyond_the_cell_eV": 0.42, "states": [{"charge": -1, "net_spin_μB": 1, "structure_in_HSE06": "One Hg lies on a 6-fold site of Mg, with 6 O at 2.36 Å and 6 Mg at 2.98 Å. Only an atom's twelve nearest neighbours are counted, and others may be as near as the last.", "relaxation_energy_eV": {"HSE06": 1.14, "DD-r²SCAN": 1.24, "HISS": 1.26, "r²SCAN": 1.1}, "phonon_energy_meV": {"HSE06": 63, "DD-r²SCAN": 65, "HISS": 66, "r²SCAN": 63}, "Huang_Rhys_factor": {"HSE06": 16.0, "DD-r²SCAN": 17.0, "HISS": 17.0, "r²SCAN": 16.0}}, {"charge": -2, "net_spin_μB": 0, "structure_in_HSE06": "One Hg lies on a 6-fold site of Mg, with 6 O at 2.45 Å and 6 Mg at 2.94 Å. Only an atom's twelve nearest neighbours are counted, and others may be as near as the last.", "relaxation_energy_eV": {"HSE06": 1.05, "DD-r²SCAN": 1.19, "HISS": 1.21, "r²SCAN": 1.01}, "phonon_energy_meV": {"HSE06": 63, "DD-r²SCAN": 65, "HISS": 66, "r²SCAN": 63}, "Huang_Rhys_factor": {"HSE06": 15.0, "DD-r²SCAN": 16.0, "HISS": 17.0, "r²SCAN": 14.0}}], "electron_capture": {"reaction": "Hg_Mg(-1) + e⁻ → Hg_Mg(-2)", "centre": "repulsive", "energy_released_eV": {"HSE06": 0.68, "DD-r²SCAN": 1.54, "HISS": 1.16, "r²SCAN": 0.63}, "barrier_on_the_curves_eV": {"HSE06": 0.04, "DD-r²SCAN": 0.03, "HISS": 0.0, "r²SCAN": 0.04}, "Marcus's_barrier_eV": {"HSE06": 0.04, "DD-r²SCAN": 0.02, "HISS": 0.0, "r²SCAN": 0.04}, "emitted_light_eV": {"DD-r²SCAN": 0.35}, "absorbed_light_that_frees_the_carrier_eV": {"HSE06": 1.82, "DD-r²SCAN": 2.77, "HISS": 2.41, "r²SCAN": 1.73}, "direct_multiphonon_cross_section_at_300_K_cm²": {"HSE06": 6.2e-16, "DD-r²SCAN": 1.2e-15, "HISS": 1.8e-15, "r²SCAN": 5.3e-16}, "its_range_among_the_hybrids_in_decades": 0.5, "in_HSE06": {"coupling_eV_per_u½Å": 0.33, "coupling_taken_at": "Hg_Mg(-2)", "Sommerfeld_factor_at_300_K": 0.011, "coefficient_at_300_K_cm³_per_s": 1.2e-08, "cross_section_cm²": {"150 K": 1.7e-16, "450 K": 1.1e-15}, "its_activation_energy_near_300_K_eV": 0.04}}, "hole_capture": {"reaction": "Hg_Mg(-2) + h⁺ → Hg_Mg(-1)", "centre": "attractive", "energy_released_eV": {"HSE06": 5.86, "DD-r²SCAN": 7.09, "HISS": 6.65, "r²SCAN": 5.06}, "barrier_on_the_curves_eV": {"HSE06": "over 2.5", "DD-r²SCAN": "over 2.5", "HISS": "over 2.5", "r²SCAN": "over 2.5"}, "Marcus's_barrier_eV": {"HSE06": "over 2.5", "DD-r²SCAN": "over 2.5", "HISS": "over 2.5", "r²SCAN": "over 2.5"}, "emitted_light_eV": {"HSE06": 4.72, "DD-r²SCAN": 5.85, "HISS": 5.4, "r²SCAN": 3.96}, "its_width_at_0_K_eV": {"HSE06": 0.68, "DD-r²SCAN": 0.71, "HISS": 0.71, "r²SCAN": 0.67}, "absorbed_light_that_frees_the_carrier_eV": {"DD-r²SCAN": 8.27}, "doubts_on_the_cross_section": "In HSE06 the capture releases over three times its relaxation energy, where one vibration gives far too little, and other routes usually take over. The coupling along the line is very weak, as it is where symmetry forbids it, so other vibrations, or a band just past the edge, may carry the capture. An attractive centre often captures much faster through its hydrogen-like states.", "direct_multiphonon_cross_section_at_300_K_cm²": {"HSE06": "under 1e-24", "DD-r²SCAN": "under 1e-24", "HISS": "under 1e-24", "r²SCAN": "under 1e-24"}, "in_HSE06": {"coupling_eV_per_u½Å": 0.0004, "coupling_taken_at": "Hg_Mg(-1)", "Sommerfeld_factor_at_300_K": 31.0}}, "agreement_between_methods": {"the_level_lies": {"in the gap's upper half": "HSE06, DD-r²SCAN, HISS and r²SCAN"}, "the_lower_barrier_on_the_curves_is": {"the electron's": "HSE06, DD-r²SCAN, HISS and r²SCAN"}, "the_electron's_capture_is": {"not inverted": "HSE06, HISS and r²SCAN", "inverted": "DD-r²SCAN"}, "the_hole's_capture_is": {"inverted": "HSE06, DD-r²SCAN, HISS and r²SCAN"}, "range_of_λ_among_the_hybrids_as_percent_of_its_mean": 12}, "atoms_in_HSE06": {"orbital_that_takes_the_carrier": "By Löwdin's projections at x = 0.5 and one k-point, which can make like atoms differ, it has 43% on Hg1 (mostly s), 6% on O4 (mostly p), 6% on O1 (mostly p), 6% on O2 (mostly p), 6% on O3 (mostly p) and 6% on O6 (mostly p), and 2% on the half of the atoms that is furthest from the defect.", "bonds_and_near_distances_that_change_most_Å_from_-1_to_-2": ["O5–Hg1 2.364 → 2.450", "O1–Hg1 2.362 → 2.447", "O6–Hg1 2.365 → 2.449", "O2–Hg1 2.362 → 2.447", "O3–Hg1 2.362 → 2.446", "O4–Hg1 2.363 → 2.447"], "columns": "atom | place at x = 0, in Å from the defect's middle | move to x = 1, in Å | moments at x = 0 and 1, in μB | Bader charges likewise", "nearest_atoms": ["Hg1 | 0.00 0.00 0.00 | 0.00 0.00 0.00 | 0.33 0.00 | 0.42 -0.13", "O1 | 0.00 0.00 2.36 | 0.00 0.00 0.08 | 0.08 0.00 | -1.65 -1.69", "O2 | -2.36 0.00 0.00 | -0.08 0.00 0.00 | 0.08 0.00 | -1.65 -1.69", "O3 | 2.36 0.00 0.00 | 0.08 0.00 0.00 | 0.08 0.00 | -1.65 -1.69", "O4 | 0.00 0.00 -2.36 | 0.00 0.00 -0.09 | 0.08 0.00 | -1.65 -1.69", "O5 | 0.00 2.36 0.00 | 0.00 0.08 0.00 | 0.08 0.00 | -1.65 -1.69", "O6 | 0.00 -2.37 0.00 | 0.00 -0.09 0.00 | 0.08 0.00 | -1.65 -1.69"]}, "curves_in_HSE06": {"columns": "x | Q in u½Å | the cell's energy in eV above its own minimum, of Hg_Mg(-1) | of Hg_Mg(-2). Brackets mark a point that the curve leaves out, as one charge's electrons are changing their state there or before it, and a dash one that wasn't obtained.", "points": ["-2.33 | -2.83 | 2.714 | –", "-1.51 | -1.83 | 1.311 | (2.734)", "-0.94 | -1.14 | 0.576 | (1.897)", "-0.44 | -0.54 | 0.136 | 1.196", "0.00 | 0.00 | 0.000 | 0.628", "0.25 | 0.30 | 0.044 | 0.367", "0.50 | 0.61 | 0.178 | 0.168", "0.75 | 0.91 | 0.402 | 0.043", "1.00 | 1.22 | 0.716 | 0.000", "1.45 | 1.77 | 1.517 | 0.147", "1.91 | 2.33 | 2.624 | 0.605", "2.38 | 2.90 | 4.060 | 1.402", "2.88 | 3.50 | 5.891 | 2.601"]}, "host_crystal": {"primitive_cell_Å": ["2.1019 -2.1019 0.0000", "-2.1019 0.0000 -2.1019", "2.1019 2.1019 0.0000"], "supercell_matrix": [[1, 4, 5], [-1, -2, 3], [3, -2, -1]], "nearest_image_Å": 12.6, "means_over_directions_in_r²SCAN": {"optical_permittivity": 3.01, "static_permittivity": 9.8, "mean_longitudinal_optical_phonon_meV": 89}, "masses_of_one_band_and_valley_in_HSE06": {"electron": {"density_of_states": 0.36, "harmonic_mean": 0.36}, "hole": {"density_of_states": 2.3, "harmonic_mean": 0.86}}}, "run_times": ["HSE06 relaxation and search for lower electronic states in our DFT code, 3 runs (160 atoms): 20 to 22 s each on one H100.", "HSE06 in our DFT code: both charges' relaxations, the points of both curves, and the searches for lower electronic states (160 atoms): 182 s on one H100.", "HSE06 relaxation of the perfect supercell, and band edges in the primitive cell, in our DFT code (160 atoms): 14 s on one H200.", "HSE06 electron–phonon couplings with the band edges in our DFT code (160 atoms): 121 s on one H100.", "DD-r²SCAN in our DFT code: both charges' relaxations, the points of both curves, and the searches for lower electronic states (160 atoms): 191 s on one H100.", "DD-r²SCAN relaxation of the perfect supercell, and band edges in the primitive cell, in our DFT code (160 atoms): 20 s on one H200.", "HISS in our DFT code: both charges' relaxations, the points of both curves, and the searches for lower electronic states (160 atoms): 183 s on one H100.", "HISS relaxation of the perfect supercell, and band edges in the primitive cell, in our DFT code (160 atoms): 35 s on one H200.", "r²SCAN in our DFT code: both charges' relaxations, the points of both curves, and the searches for lower electronic states (160 atoms): 525 s on 32 vCPUs (Intel Xeon 6975P-C).", "r²SCAN relaxation of the perfect supercell, and band edges in the primitive cell, in our DFT code (160 atoms): 13 s on 32 vCPUs (AMD EPYC)."]}